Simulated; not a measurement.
{"formula": "Fe2MnGa", "space_group": "I4/mmm", "property": "magnetocrystalline anisotropy and orbital moments", "method": {"name": "r²SCAN with spin–orbit coupling, in the projected form, by second variation, summed by tetrahedra", "program": "dft", "known_error": "On 20 ferromagnetic metals in our tests, given their measured structures and orders, it had the measured easy direction for 16 and the anisotropy constant within a factor of two for 10, but another order can reverse its sign. r²SCAN has no unique form for spins that can tilt. On 60 random magnets with small cells, in the DFT code but with smearing, older PAW data and coarser k-meshes, the spin–orbit part in its multicollinear form, which we trust less, differed from the projected form's by a median of 21%, and had the other sign for 6. In the projected form, second variation came within 10% of self-consistent runs for 56 of the 58 of those that had both."}, "notes": ["These values belong to the calculated collinear order, which may well not be the real one, and another order would have others.", "The anisotropy field is 2K/M, the magnetic hardness is √(K/μ₀M²), and the bound on the energy product is for a coercivity as large as that field.", "The anisotropy is for 0 K, and includes the dipolar energy. We haven't tested the orbital moments against measurements.", "The remaining notes are on the crystal's structure and ground state.", "r²SCAN puts the magnetic metals Cr, Fe and Co too low in energy beside many of their compounds, so one that has been made can seem unstable, most of all where that element is among its competing phases.", "A non-collinear magnetic order, of which none was calculated, may be lower.", "r²SCAN can give a metal moments that are too large, or that the real one lacks, and can choose the wrong order."], "caution": "The crystal's structure or ground state is in some doubt; see the notes after the results.", "values": {"anisotropy_constant_MJ_per_m3": 0.81, "anisotropy_energy_meV_per_magnetic_atom": 0.088, "easy_axis": "c", "direction_is_clear_of_the_k_point_error": true, "anisotropy_field_T": 1.0, "magnetic_hardness_parameter": 0.5, "bound_on_the_energy_product_kJ_per_m3": 806, "spin_magnetisation_T": 2.01, "orbital_moments_μB": {"spins along c": {"Fe": 0.053, "Mn": 0.011}, "spins along a": {"Fe": 0.053, "Mn": 0.013}}}, "structure": {"cell": {"a": 3.638, "c": 7.932}, "sites": [["Fe", "4d", 0, 0.5, 0.25], ["Mn", "2a", 0, 0, 0], ["Ga", "2b", 0, 0, 0.5]], "relaxed_in": "r²SCAN", "starting_structure": "a calculated one from the Materials Project"}, "ground_state": {"method": "r²SCAN", "program": "dft", "energy_above_hull_meV_per_atom": 88, "magnetic_order": "ferromagnetic", "kind_of_order_is_decided_in_this_method": false}, "notes_on_the_results": {"notes": ["Spin–orbit coupling is added to the collinear state by second variation. In r²SCAN the spin moments within atomic spheres are Fe 2.90, Mn 3.52, Ga −0.13 μB. The magnetic atoms are taken to be those of Fe and Mn.", "The easy axis is c. Spins at right angles to it, along a, cost 0.088 meV per magnetic atom more, so K = 0.81 MJ/m³, to within about 0.03 from the k-points and how they are summed.", "In meV per magnetic atom, the energy along a less that along c is made of +0.078 from spin–orbit coupling in second variation with smearing, +0.006 from removing the smearing and +0.005 from the dipolar fields between the atoms (without a sample's shape). Half the change in each element's spin–orbit energy is Fe +0.103, Mn −0.018, Ga −0.009. That splits what two elements cause together equally between them, and would add up to the first part if second order were exact.", "Orbital moments are means over a site's atoms, projected on orthogonalised (Löwdin) atomic orbitals, in second variation, and positive where parallel to the atom's spin.", "The dipolar part is summed over the spin density of the run without spin–orbit coupling. It leaves out each atom's field on itself, taking an atom to be all the points that lie nearest to it.", "In its projected form, r²SCAN sees the spin density only along the direction that is being tested, so a tilt of the spins away from that direction has no exchange field.", "The finest k-mesh has 6,912 points. The directions' energies are summed on it by tetrahedra, which have no smearing but converge more slowly with the k-mesh. The density, the spin and orbital moments and the elements' shares have a Gaussian smearing of 0.1 eV. The PAW data and the cutoff, of 561 eV, are the defaults of the DFT code.", "The remaining notes are on the crystal's structure and ground state.", "The magnetic order is undecided, since the lowest states are too close to rank with confidence."]}, "run_times": {"this_property": ["r²SCAN single point (4 atoms, 864 k-points, spin-polarised): 17 s on 4 vCPUs (Intel Xeon).", "NumPy and SciPy, dipolar sum over the spin density: 2 s on 4 vCPUs (Intel Xeon).", "r²SCAN single point with force-theorem magnetic anisotropy, continued from the converged state (4 atoms, 864 k-points, 6,912-point k-mesh for the non-self-consistent bands, spin-polarised): 2.1 min on 4 vCPUs (Intel Xeon).", "Together these used 9.8 vCPU-minutes."]}}